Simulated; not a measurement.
{"formula": "Nb2Rh2InSb", "space_group": "I-42d", "property": "Pockels effect", "method": {"name": "r²SCAN perturbation theory for χ⁽²⁾, the Raman tensors, the Born charges and the vibrations at Γ, in a clamped cell at 0 K and at low optical frequency", "program": "The DFT code, with our own scripts for combining those by Veithen, Gonze and Ghosez's formula", "known_error": "The error of these figures isn't known, since our tests against measurement counted no such run."}, "notes": ["The values leave out spin–orbit coupling.", "The remaining notes are on the crystal's structure and ground state.", "In an intermetallic compound, boride, carbide or silicide of a transition metal, the gap in r²SCAN can be too wide as well as too narrow."], "caution": "Some of these results are doubtful; see the notes after them.", "structure": {"cell": {"a": 6.16, "c": 12.345}, "sites": [["Nb", "8c", 0, 0, 0.2467], ["Rh", "8d", 0.2591, 0.25, 0.125], ["In", "4a", 0, 0, 0], ["Sb", "4b", 0, 0, 0.5]], "relaxed_in": "r²SCAN", "starting_structure": "a calculated one from the Open Quantum Materials Database"}, "values": {"largest_r_pm_per_V": null, "largest_n3r_pm_per_V": null, "largest_n3r_over_the_permittivity_along_the_field_pm_per_V": null}, "ground_state": {"method": "r²SCAN", "program": "dft", "energy_above_hull_meV_per_atom": 0, "magnetic_order": "none"}, "notes_on_the_results": {"notes": ["This run failed a check, so its figures are only in these notes, as calculated, and aren't given as values. In r²SCAN the least direct gap is only 0.48 eV, under our limit of 0.7 eV, below which a response of third order depends strongly on the gap, and may not be converged.", "The electrons' response keeps r²SCAN's own gap, which is about 0.5 eV on its k-mesh, though a mesh can miss the band edges. The cell is clamped, as above its acoustic resonances, so the part that a piezoelectric strain adds is left out.", "r in pm/V, with its electrons' and its ions' parts in brackets, and x, y and z along a, b and c: r₆₃ = +2.99 (+2.00, +0.99), r₄₁ = +2.98 (+2.05, +0.93), and symmetry gives the rest.", "The largest coefficient for any polarisation of the light and direction of the field is 3.44 pm/V, for light polarised at θ = 55° from z and φ = 45° from x, and a field at θ = 54° from z and φ = 45° from x. The clamped permittivity along that field is 32.6.", "Of that coefficient, taken as positive, the electrons give +2.35 pm/V and the ions +1.10. The ions' largest parts come from the vibrations at 184 cm⁻¹ (+0.30 pm/V, with its kinetic energy 53% on Nb, 29% on In and 19% on Sb), 215 cm⁻¹ (+0.24 pm/V, with 43% on Rh, 35% on Nb and 21% on In) and 219 cm⁻¹ (+0.23 pm/V, with 71% on Rh, 17% on Nb and 12% on In).", "The electrons' refractive index n at low frequency is 4.778 for light polarised across c and 4.720 along it. A field E changes the refractive index n by −n³rE/2.", "The product n³r reaches 371 pm/V, for about the same light and field as r.", "The ratio of n³r to the clamped permittivity along the field reaches 11.4 pm/V, for about the same light and field as r."]}, "run_times": {"this_property": ["r²SCAN DFPT Raman tensors and χ⁽²⁾ with their ground state (12 atoms, 4×4×4 k-mesh, 7×7×7 k-mesh for the density and further k-points of its own for the field's response): 6.5 min on 16 vCPUs (AMD EPYC).", "r²SCAN DFPT Γ-point phonons, permittivity and Born charges with their ground state (12 atoms, 200 k-points, further k-points of its own for the field's response): 2.5 min on 16 vCPUs (Intel Xeon).", "Together these used 2.4 vCPU-hours."]}}